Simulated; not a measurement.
{"formula": "BaCu3Sb2", "space_group": "C2/m", "property": "electric field gradients and quadrupole couplings", "method": {"name": "r²SCAN", "program": "dft", "known_error": "In our tests on 74 crystals, 83 quadrupole couplings of various elements lay typically 10% from the measured ones, and within 25% four times in five, though small ones can be far off."}, "notes": ["The gradients are for atoms at rest. Vzz is the tensor's principal value of largest size. A coupling is the size of eQVzz/h, for the isotope's tabulated quadrupole moment Q (Stone, IAEA, INDC(NDS)-0833, 2021). A site's number counts its element's sites in the structure's order.", "Spin–orbit coupling is left out, which can move the gradients at and beside Sb. In our tests it moved some heavy elements' by next to nothing, and Bi's in Bi₂Se₃ by over half."], "caution": "Some of these results are doubtful; see the notes after them.", "structure": {"cell": {"a": 16.476, "b": 4.359, "c": 8.171, "beta": 113.54}, "sites": [["Ba", "4i", 0.1463, 0, 0.0734], ["Cu", "4i", 0.0316, 0, 0.3897], ["Cu", "4i", 0.3049, 0, 0.5337], ["Cu", "4i", 0.4181, 0, 0.3981], ["Sb", "4i", 0.1866, 0, 0.6694], ["Sb", "4i", 0.4768, 0, 0.7808]], "relaxed_in": "r²SCAN", "starting_structure": "a calculated one from the Alexandria database"}, "values": {"sites": {"Ba": {"Vzz_1e21_V_per_m2": -2.28, "asymmetry": 0.02, "isotope": "137Ba", "quadrupole_coupling_size_MHz": 13.0, "highest_NQR_line_MHz": 6.51}, "Cu1": {"Vzz_1e21_V_per_m2": 1.58, "asymmetry": 0.2, "Vzz_axis": "at 53° to its shortest bond (to Cu)", "isotope": "63Cu", "quadrupole_coupling_size_MHz": 8.4, "highest_NQR_line_MHz": 4.23}, "Cu2": {"Vzz_1e21_V_per_m2": -1.12, "asymmetry": 0.39, "Vzz_axis": "at 14° to its shortest bond (to Cu)", "isotope": "63Cu", "quadrupole_coupling_size_MHz": 5.96, "highest_NQR_line_MHz": 3.06}, "Cu3": {"Vzz_1e21_V_per_m2": -1.61, "asymmetry": 0.38, "Vzz_axis": "along a", "isotope": "63Cu", "quadrupole_coupling_size_MHz": 8.55, "highest_NQR_line_MHz": 4.38}, "Sb1": {"Vzz_1e21_V_per_m2": -9.48, "asymmetry": 0.13, "isotope": "121Sb", "quadrupole_coupling_size_MHz": 124, "highest_NQR_line_MHz": 37.2}, "Sb2": {"Vzz_1e21_V_per_m2": 21.6, "asymmetry": 0.09, "isotope": "121Sb", "quadrupole_coupling_size_MHz": 284, "highest_NQR_line_MHz": 85.1}}}, "ground_state": {"method": "r²SCAN", "program": "dft", "energy_above_hull_meV_per_atom": 44, "magnetic_order": "none"}, "notes_on_the_results": {"notes": ["At Cu2, a coarser mesh of k-points changes the gradient by 6%.", "By Löwdin's projections, Cu1's d orbitals hold 9.78 electrons, and dxy + dx²−y² − (dxz + dyz)/2 − dz² is −0.05, with z along the axis of Vzz; Cu2's d orbitals hold 9.79 electrons, and dxy + dx²−y² − (dxz + dyz)/2 − dz² is +0.04, with z along the axis of Vzz; Cu3's d orbitals hold 9.78 electrons, and dxy + dx²−y² − (dxz + dyz)/2 − dz² is +0.01, with z along the axis of Vzz. These counts move charge from anions to cations, so they compare only between sites with like neighbours, and to about 0.03 electron. A positive imbalance makes Vzz more positive, but uneven p orbitals, which aren't counted, often outweigh it.", "At Ba, Sb1 and Sb2, a coarser mesh of k-points may change the gradient by up to a quarter, or by 0.04 × 10²¹ V/m² where it is small."]}, "run_times": {"this_property": ["r²SCAN single point with electric field gradients, 2 runs (12 atoms): 30 s (384 k-points) and 40 s (864 k-points) on 16 vCPUs.", "r²SCAN single point (12 atoms, 384 k-points): 25 s on 16 vCPUs (AMD EPYC).", "Together these used 25 vCPU-minutes."]}}